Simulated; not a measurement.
{"formula": "Zr3Cu2Zn", "space_group": "Fd-3m", "property": "relaxed structure and formation energy", "method": {"name": "r²SCAN", "program": "dft", "known_error": "On alloys and other crystals with few anions or none in our tests, it missed measured formation enthalpies by 0.05 eV per atom and volumes by 1.5% on average. Its competing phases and elements may have used one too. Put on one zero, their energies agreed within 0.13 meV per atom in nine of ten, but about one magnetic run in fifty ended in another state."}, "notes": ["A learned potential took the relaxation's first steps, and DFT finished it. No distortion of lower symmetry was looked for, except any that an order of spins or orbitals brings, so the crystal may be unstable against one.", "The hull is built from a list of measured and predicted phases of these elements, in the same method. Most of those were relaxed by a learned potential and then loosely by DFT, which in a few left the potential's cell as it was.", "In our tests the cohesive energies of 22 transition metals missed by 0.4 eV per atom on average, and a compound carries its elements' errors in proportion.", "The states at the Fermi level are averaged over about 0.1 eV.", "The formation energy is relative to ω-Zr (lower in r²SCAN than its usual form), fcc Cu and hcp Zn.", "Our list of phases has no other structure of this formula, so none was compared."], "structure": {"origin_choice": 2, "cell": {"a": 11.858}, "sites": [["Zr", "48f", 0.4272, 0.125, 0.125], ["Cu", "32e", 0.205, 0.205, 0.205], ["Zn", "16c", 0, 0, 0]], "relaxed_in": "r²SCAN", "before_relaxation": {"source": "a calculated one from the Materials Project", "space_group": "Fd-3m", "origin_choice": 2, "cell": {"a": 11.962}, "sites": [["Zr", "48f", 0.4279, 0.125, 0.125], ["Cu", "32e", 0.2068, 0.2068, 0.2068], ["Zn", "16c", 0, 0, 0]]}}, "values": {"formation_energy_eV_per_atom": -0.16, "energy_above_hull_meV_per_atom": 57, "cohesive_energy_eV_per_atom": 4.55, "band_gap_eV": 0.0, "states_at_fermi_level_per_eV_per_atom": 1.02, "unenhanced_sommerfeld_coefficient_mJ_per_K2_per_mol_of_atoms": 2.4, "density_g_per_cm3": 7.43, "volume_Å3_per_atom": 17.37, "magnetic_order": "none", "dimensions_of_bonding": 3, "is_polar": false, "nearest_neighbours_Å": {"Cu–Zn": 2.55, "Zr–Cu": 2.87}, "neighbours": {"Zr": "4 Cu (2 at 2.87 and 2 at 2.96 Å), 2 Zn at 2.97 Å and 8 Zr (4 at 3.09 and 4 at 3.32 Å)", "Cu": "3 Zn at 2.55 Å, 3 Cu at 2.68 Å and 6 Zr (3 at 2.87 and 3 at 2.96 Å) [icosahedron]", "Zn": "6 Cu at 2.55 Å and 6 Zr at 2.97 Å [icosahedron]"}, "lowest_mixture_of_other_formulas": [{"formula": "Zr7Cu10", "space_group": "Cmce", "share_of_atoms": 0.436, "formation_energy_eV_per_atom": -0.183, "structure_is_from": "the Materials Project"}, {"formula": "ZrZn", "space_group": "Pm-3m", "share_of_atoms": 0.333, "formation_energy_eV_per_atom": -0.322, "structure_is_from": "the Materials Project"}, {"formula": "Zr2Cu", "space_group": "I4/mmm", "share_of_atoms": 0.231, "formation_energy_eV_per_atom": -0.128, "structure_is_from": "the Materials Project"}], "energy_above_that_mixture_meV_per_atom": 57}, "notes_on_the_results": {"notes": ["The relaxed crystal is itself among the listed phases, one from the Materials Project, and the Materials Project or the COD lists a sample in its space group.", "No lower state came from starting with parallel or opposed spins."]}, "run_times": {"relaxation_and_ground_state": ["The learned potential PET-MAD, first guess at the structure, which DFT may not use (24 atoms): 12 s on 4 vCPUs (AMD EPYC).", "r²SCAN single point, 4 runs (24 atoms): from 14 s (5×5×5 k-mesh, light settings) to 27 s (6×6×6 k-mesh) on 4 vCPUs (AMD EPYC), summing to 75 s.", "r²SCAN single point, 15 runs (spin-polarised, light settings): from 13 s to 45 s (both of those: 24 atoms, 5×5×5 k-mesh) on 16 vCPUs (AMD EPYC), summing to 6.6 min.", "r²SCAN relaxation (24 atoms, 5×5×5 k-mesh, 4 steps): 14 s on 16 vCPUs (AMD EPYC).", "r²SCAN single point with band energies (24 atoms, 5×5×5 k-mesh, bands at 29 k-points): 15 s on 16 vCPUs (AMD EPYC).", "Together these used 2.0 vCPU-hours."]}}